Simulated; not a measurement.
{"formula": "CsNaTlBr3", "space_group": "P2_1/m", "property": "refractive index and optical absorption", "method": {"name": "r²SCAN with spin–orbit coupling, by independent particles, with the shift that would give HSE06's gap without the coupling, and without excitons, local fields or phonons", "program": "dft", "known_error": "In our tests it missed 15 measured gaps of compounds of Tl, Pb or Bi by 0.4 eV on average, mostly too low, and eight refractive indices were 4% too high."}, "notes": ["Each transition is smeared by 0.1 eV, which limits how well an onset is placed.", "In our tests on five halides of Tl or Pb, HSE06's gap with the coupling was 0.4 to 1.0 eV narrower than the measured one.", "The remaining notes are on the crystal's structure and ground state.", "Without spin–orbit coupling, the gap in r²SCAN+rVV10 of a halide of Tl or Pb is typically about 10% too narrow.", "With spin–orbit coupling a gap in r²SCAN+rVV10 is usually too narrow, so it needn't be nearer the real one than the gap without."], "caution": "The crystal's structure or ground state is in some doubt; see the notes after the results.", "values": {"refractive_index_at_long_wavelengths": 1.89, "electronic_permittivity": 3.57, "refractive_index_at_589_nm": 1.96, "refractive_index_at_589_nm_by_polarisation": {"at 10° from a": 1.91, "nearly perpendicular to the ab plane": 1.96, "along b": 2.0}, "birefringence_at_long_wavelengths": 0.077, "birefringence_at_589_nm": 0.092, "abbe_number": 17, "onset_of_direct_absorption_at_1_per_μm_eV": 3.95, "onset_above_band_gap_eV": 0.16, "onset_of_direct_absorption_at_10_per_μm_eV": 4.24, "direct_absorption_at_589_nm_per_μm": 0, "efficiency_of_an_ideal_solar_cell_0.5_μm_thick_by_direct_absorption_percent": 0.1}, "structure": {"cell": {"a": 8.379, "b": 5.283, "c": 10.36, "beta": 113}, "sites": [["Cs", "2e", 0.1792, 0.25, 0.2573], ["Na", "2e", 0.1786, 0.25, 0.6336], ["Tl", "2e", 0.5985, 0.25, 0.1147], ["Br", "2e", 0.1511, 0.25, 0.8972], ["Br", "2e", 0.5513, 0.25, 0.7756], ["Br", "2e", 0.8096, 0.25, 0.4663]], "relaxed_in": "r²SCAN+rVV10", "starting_structure": "a calculated one from the Alexandria database"}, "ground_state": {"method": "r²SCAN+rVV10", "program": "dft", "energy_above_hull_meV_per_atom": 60, "magnetic_order": "none"}, "notes_on_the_results": {"notes": ["Every transition is moved up by 0.41 eV, which without the coupling would make the least direct gap 4.37 eV, as in HSE06. The coupling narrows r²SCAN's least direct gap by 0.52 eV, to 3.44 eV, which the shift makes 3.84 eV. It narrows r²SCAN's band gap by 0.55 eV, and the same change turns the 4.35 eV in HSE06 into 3.80 eV.", "Some polarisation reaches 1 per μm at 3.89 eV, and at 4.10 eV all of them do, a spread of 0.21 eV. The first polarisation lies nearly perpendicular to the ab plane and the last at 8° from a, 87° apart.", "Up to 11 eV, the mean ε₂, smoothed by 0.1 eV, has 5 peaks, of which the lowest in energy and the most prominent are 3.7 at 4.5 eV, 4.3 at 5.1 eV, 3.4 at 6.0 eV and 3.6 at 8.5 eV.", "Without the coupling, by the same functional and shift, absorption would reach 1 per μm at 4.37 eV, which is 0.02 eV above its band gap of 4.35 eV; the index at 589 nm would be 1.93; the Abbe number would be 19.7; a film's efficiency would be 0.0%.", "The remaining notes are on the crystal's structure and ground state.", "The crystal's relaxation moved far from the starting structure."]}, "run_times": {"this_property": ["r²SCAN single point, 2 runs (12 atoms): 4 s (24 k-points) and 8 s (100 k-points) on 4 vCPUs (AMD EPYC).", "r²SCAN single point with band energies (12 atoms, 24 k-points, bands at 66 k-points): 16 s on 16 vCPUs (Intel Xeon).", "r²SCAN single point with band energies, 2 runs (12 atoms, 24 k-points): 5 s (bands at 10 k-points) and 7 s (bands at 31 k-points) on 4 vCPUs (AMD EPYC).", "HSE06 single point with band energies (12 atoms, 12 k-points, bands at 8 k-points): 27 s on 16 vCPUs (Intel Xeon).", "r²SCAN+SOC single point with band energies (12 atoms, 24 k-points, with a search for the band edges over many further k-points): 8 s on 16 vCPUs (AMD EPYC).", "r²SCAN+SOC single point with independent-particle optics (12 atoms, 96 k-points, 768-point k-mesh for the optics, 248 bands): 12 min on 16 vCPUs (Intel Xeon).", "r²SCAN single point with independent-particle optics (12 atoms, 96 k-points, 768-point k-mesh for the optics, 124 bands): 66 s on 16 vCPUs (Intel Xeon).", "r²SCAN single point with independent-particle optics (12 atoms, 50 k-points, 124 bands, k·p interpolation between the k-points): 51 s on 4 vCPUs (AMD EPYC).", "Together these used 3.7 vCPU-hours."]}}